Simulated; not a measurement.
{"formula": "Sc2ZrN2", "space_group": "Immm", "property": "band gap", "method": {"name": "HSE06, without phonons or spin–orbit coupling", "program": "dft", "known_error": "In our tests HSE06 closed several narrow gaps, of up to 0.3 eV, and an optical one of 0.75 eV. A zero can also be false where the real crystal has a lower symmetry."}, "notes": ["The calculation keeps the crystal's symmetry, so it could miss a gap that needs orbitals or charges to order, or atoms to pair."], "values": {"band_gap_eV": 0.0}, "structure": {"cell": {"a": 3.223, "b": 4.477, "c": 9.833}, "sites": [["Sc", "4i", 0, 0, 0.3174], ["Zr", "2a", 0, 0, 0], ["N", "4j", 0.5, 0, 0.1652]], "relaxed_in": "r²SCAN", "starting_structure": "a calculated one from the Alexandria database"}, "ground_state": {"method": "r²SCAN", "program": "dft", "energy_above_hull_meV_per_atom": 68, "band_gap_eV": 0.0, "magnetic_order": "none"}, "run_times": {"this_property": ["HSE06 single point with band energies (5 atoms, 243 k-points, bands at 8 k-points): 78 s on 16 vCPUs (AMD EPYC)."]}}